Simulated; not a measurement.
{"series": "Ions by the loss of Et from AlEtX, in the gas", "what_changes": "the ligand X", "about": "These values are gathered from the members' own records, and the series may have further members that aren't given here. A pair of members is compared in the methods that have both. The methods disagree on it if two put it in opposite orders, each by more than any stated margin, and it's otherwise too close to tell if one is within that margin. Signs are counted likewise. A percentage is null where the mean size is within the margin. Agreement between methods doesn't show that they're right.", "quantities": [{"quantity": "the threshold at 0 K of dissociative attachment, with the electron on what is lost, in eV", "methods_and_checks": ["A threshold is the least energy that an electron has to bring for the parts at rest, with no barrier or resonance calculated, and a negative one means that the step gives out energy. Single points in PySCF, in a triple-zeta basis with diffuse functions (quadruple zeta for CCSD(T)), on ωB97X-D3(BJ) structures, with a shared spin–orbit shift and, unless the value is vertical, zero-point energy. A member may never have been made. Each ion has the lowest form that any start reached. Other isomers weren't searched for, and may lie lower. Thresholds of attachment aren't checked against measurements."], "members": [{"member": "e⁻ + AlHEt → AlH + C2H5⁻ (X = H)", "ωB97M-V": 1.83, "PBE0-D3(BJ)": 2.19, "r²SCAN-D4": 2.27, "B2GP-PLYP-D3(BJ)": 2.06, "CCSD(T)": 1.91}, {"member": "e⁻ + AlMeEt → AlMe + C2H5⁻ (X = Me)", "ωB97M-V": 1.76, "PBE0-D3(BJ)": 2.1, "r²SCAN-D4": 2.17, "B2GP-PLYP-D3(BJ)": 1.97, "CCSD(T)": 1.81}, {"member": "e⁻ + AlEt2 → AlEt + C2H5⁻ (X = Et)", "ωB97M-V": 1.79, "PBE0-D3(BJ)": 2.13, "r²SCAN-D4": 2.19, "B2GP-PLYP-D3(BJ)": 1.98, "CCSD(T)": 1.85}, {"member": "e⁻ + AlEtCl → AlCl + C2H5⁻ (X = Cl)", "ωB97M-V": 1.33, "PBE0-D3(BJ)": 1.71, "r²SCAN-D4": 1.78, "B2GP-PLYP-D3(BJ)": 1.56, "CCSD(T)": 1.43}], "agreement": {"margin": 0.05, "all methods": {"on_each_member's_sign": {"agree": 4, "disagree": 0}, "on_each_pair's_order": {"agree": 4, "disagree": 0, "too_close_to_tell": 2}}, "PBE0-D3(BJ) against ωB97M-V": {"on_each_member's_sign": {"agree": 4, "disagree": 0}, "on_each_pair's_order": {"agree": 4, "disagree": 0, "too_close_to_tell": 2}, "mean_difference": 0.355, "mean_absolute_difference_as_percent_of_the_mean_size": 21.2, "mean_absolute_difference_in_changes_between_members_as_percent_of_their_mean_size": 9.2}, "r²SCAN-D4 against ωB97M-V": {"on_each_member's_sign": {"agree": 4, "disagree": 0}, "on_each_pair's_order": {"agree": 4, "disagree": 0, "too_close_to_tell": 2}, "mean_difference": 0.425, "mean_absolute_difference_as_percent_of_the_mean_size": 25.3, "mean_absolute_difference_in_changes_between_members_as_percent_of_their_mean_size": 11.8}, "B2GP-PLYP-D3(BJ) against ωB97M-V": {"on_each_member's_sign": {"agree": 4, "disagree": 0}, "on_each_pair's_order": {"agree": 4, "disagree": 0, "too_close_to_tell": 2}, "mean_difference": 0.215, "mean_absolute_difference_as_percent_of_the_mean_size": 12.8, "mean_absolute_difference_in_changes_between_members_as_percent_of_their_mean_size": 9.2}, "CCSD(T) against ωB97M-V": {"on_each_member's_sign": {"agree": 4, "disagree": 0}, "on_each_pair's_order": {"agree": 4, "disagree": 0, "too_close_to_tell": 2}, "mean_difference": 0.0725, "mean_absolute_difference_as_percent_of_the_mean_size": 4.3, "mean_absolute_difference_in_changes_between_members_as_percent_of_their_mean_size": 11.1}}}, {"quantity": "the threshold at 0 K of dissociative ionisation, in eV", "methods_and_checks": ["A threshold is the least energy that an electron has to bring for the parts at rest, with no barrier or resonance calculated, and a negative one means that the step gives out energy. Single points in PySCF, in a triple-zeta basis with diffuse functions (quadruple zeta for CCSD(T)), on ωB97X-D3(BJ) structures, with a shared spin–orbit shift and, unless the value is vertical, zero-point energy. A member may never have been made. Each ion has the lowest form that any start reached. Other isomers weren't searched for, and may lie lower. The check that follows covers only the members that are marked as within it. On 16 measured thresholds of dissociative ionisation (of halomethanes, three hydrides and three carbonyls), ωB97M-V is off by a mean of 0.25 eV (2.1%), which passes the limit of 3% that was set beforehand, as do its trends."], "members": [{"member": "e⁻ + AlHEt → AlH⁺ + C2H5 + 2 e⁻ (X = H)", "ωB97M-V": 9.79, "PBE0-D3(BJ)": 9.93, "r²SCAN-D4": 9.84, "B2GP-PLYP-D3(BJ)": 9.82, "CCSD(T)": 9.97}, {"member": "e⁻ + AlMeEt → AlMe⁺ + C2H5 + 2 e⁻ (X = Me)", "ωB97M-V": 9.25, "PBE0-D3(BJ)": 9.36, "r²SCAN-D4": 9.28, "B2GP-PLYP-D3(BJ)": 9.3, "CCSD(T)": 9.44}, {"member": "e⁻ + AlEt2 → AlEt⁺ + C2H5 + 2 e⁻ (X = Et)", "ωB97M-V": 8.97, "PBE0-D3(BJ)": 9.07, "r²SCAN-D4": 9.01, "B2GP-PLYP-D3(BJ)": 9.03, "CCSD(T)": 9.19}, {"member": "e⁻ + AlEtCl → AlCl⁺ + C2H5 + 2 e⁻ (X = Cl)", "ωB97M-V": 10.38, "PBE0-D3(BJ)": 10.45, "r²SCAN-D4": 10.31, "B2GP-PLYP-D3(BJ)": 10.36, "CCSD(T)": 10.45}], "agreement": {"margin": 0.05, "all methods": {"on_each_member's_sign": {"agree": 4, "disagree": 0}, "on_each_pair's_order": {"agree": 6, "disagree": 0}}, "PBE0-D3(BJ) against ωB97M-V": {"on_each_member's_sign": {"agree": 4, "disagree": 0}, "on_each_pair's_order": {"agree": 6, "disagree": 0}, "mean_difference": 0.105, "mean_absolute_difference_as_percent_of_the_mean_size": 1.1, "mean_absolute_difference_in_changes_between_members_as_percent_of_their_mean_size": 4.6}, "r²SCAN-D4 against ωB97M-V": {"on_each_member's_sign": {"agree": 4, "disagree": 0}, "on_each_pair's_order": {"agree": 6, "disagree": 0}, "mean_difference": 0.0125, "mean_absolute_difference_as_percent_of_the_mean_size": 0.5, "mean_absolute_difference_in_changes_between_members_as_percent_of_their_mean_size": 7.8}, "B2GP-PLYP-D3(BJ) against ωB97M-V": {"on_each_member's_sign": {"agree": 4, "disagree": 0}, "on_each_pair's_order": {"agree": 6, "disagree": 0}, "mean_difference": 0.03, "mean_absolute_difference_as_percent_of_the_mean_size": 0.4, "mean_absolute_difference_in_changes_between_members_as_percent_of_their_mean_size": 5.5}, "CCSD(T) against ωB97M-V": {"on_each_member's_sign": {"agree": 4, "disagree": 0}, "on_each_pair's_order": {"agree": 6, "disagree": 0}, "mean_difference": 0.165, "mean_absolute_difference_as_percent_of_the_mean_size": 1.7, "mean_absolute_difference_in_changes_between_members_as_percent_of_their_mean_size": 9.6}}}, {"quantity": "the threshold at 0 K of dissociative attachment, with the electron on what remains, in eV", "methods_and_checks": ["A threshold is the least energy that an electron has to bring for the parts at rest, with no barrier or resonance calculated, and a negative one means that the step gives out energy. Single points in PySCF, in a triple-zeta basis with diffuse functions (quadruple zeta for CCSD(T)), on ωB97X-D3(BJ) structures, with a shared spin–orbit shift and, unless the value is vertical, zero-point energy. A member may never have been made. Each ion has the lowest form that any start reached. Other isomers weren't searched for, and may lie lower. Thresholds of attachment aren't checked against measurements."], "members": [{"member": "e⁻ + AlHEt → AlH⁻ + C2H5 (X = H)", "ωB97M-V": 1.53, "PBE0-D3(BJ)": 1.48, "r²SCAN-D4": 1.4, "B2GP-PLYP-D3(BJ)": 1.6, "CCSD(T)": 1.48}, {"member": "e⁻ + AlEtCl → AlCl⁻ + C2H5 (X = Cl)", "ωB97M-V": 1.08, "PBE0-D3(BJ)": 1.05, "r²SCAN-D4": 1.02, "B2GP-PLYP-D3(BJ)": 1.13, "CCSD(T)": 1.06}], "agreement": {"margin": 0.05, "all methods": {"on_each_member's_sign": {"agree": 2, "disagree": 0}, "on_each_pair's_order": {"agree": 1, "disagree": 0}}, "PBE0-D3(BJ) against ωB97M-V": {"on_each_member's_sign": {"agree": 2, "disagree": 0}, "on_each_pair's_order": {"agree": 1, "disagree": 0}, "mean_difference": -0.04, "mean_absolute_difference_as_percent_of_the_mean_size": 3.1, "mean_absolute_difference_in_changes_between_members_as_percent_of_their_mean_size": 4.4}, "r²SCAN-D4 against ωB97M-V": {"on_each_member's_sign": {"agree": 2, "disagree": 0}, "on_each_pair's_order": {"agree": 1, "disagree": 0}, "mean_difference": -0.095, "mean_absolute_difference_as_percent_of_the_mean_size": 7.3, "mean_absolute_difference_in_changes_between_members_as_percent_of_their_mean_size": 15.6}, "B2GP-PLYP-D3(BJ) against ωB97M-V": {"on_each_member's_sign": {"agree": 2, "disagree": 0}, "on_each_pair's_order": {"agree": 1, "disagree": 0}, "mean_difference": 0.06, "mean_absolute_difference_as_percent_of_the_mean_size": 4.6, "mean_absolute_difference_in_changes_between_members_as_percent_of_their_mean_size": 4.4}, "CCSD(T) against ωB97M-V": {"on_each_member's_sign": {"agree": 2, "disagree": 0}, "on_each_pair's_order": {"agree": 1, "disagree": 0}, "mean_difference": -0.035, "mean_absolute_difference_as_percent_of_the_mean_size": 2.7, "mean_absolute_difference_in_changes_between_members_as_percent_of_their_mean_size": 6.7}}}]}